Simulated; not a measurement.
{"formula": "Zr3TiTe4", "space_group": "Pmn2_1", "property": "magnetic ground state among collinear orders", "method": {"name": "r²SCAN", "program": "dft", "known_error": "On metals with no moment on V to Ni or in an f shell in our tests, it told rightly whether a magnet has a net moment or is an antiferromagnet in 4 of 7, gave moments to 7 of 18 that have no magnetic order, and made weak magnets' moments several times too large. Its competing phases and elements may have used any of our builds. Put on one zero, their energies agreed within 0.13 meV per atom in nine of ten, but about one magnetic run in fifty ended in another state."}, "notes": ["The moments are spins alone, and a site's is that within a sphere whose radius is about 0.4 of its atom's shortest bond.", "A label such as Zr1 counts that element's sites, in the structure's order.", "The values with spin–orbit coupling rest on a further run, with no atom moved and the spins started along c. All the others leave it out.", "r²SCAN can give a metal moments that are too large, or that the real one lacks, and can choose the wrong order."], "caution": "Some of these results are doubtful; see the notes after them.", "structure": {"cell": {"a": 7.667, "b": 6.938, "c": 7.293}, "sites": [["Zr", "2a", 0, 0.064, 0], ["Zr", "4b", 0.2441, 0.4392, 0.017], ["Ti", "2a", 0, 0.9363, 0.5001], ["Te", "2a", 0, 0.3225, 0.3079], ["Te", "2a", 0, 0.6783, 0.7956], ["Te", "4b", 0.2481, 0.8313, 0.2196]], "relaxed_in": "r²SCAN", "starting_structure": "a calculated one from the Alexandria database"}, "values": {"magnetic_order": "antiferromagnetic", "kind_of_order_is_decided_in_this_method": true, "net_moment_μB_per_formula_unit": 0.0, "site_moments_μB": {"Zr1": [0.06, -0.06], "Zr2": [0.13, -0.13], "Ti": [1.02, -1.02]}, "with_spin_orbit": {"sizes_of_spin_moments_μB": {"Ti": 1.04}}, "without_it_on_the_same_k_points": {"sizes_of_spin_moments_μB": {"Ti": 1.04}}, "list_of_orders": [{"order": "the ground state's order (spins opposed in half of the Ti–Ti pairs at 5.36 Å, all at 6.94 Å and none at 7.29 Å)", "energy_meV_per_magnetic_atom": -19.6}, {"order": "spins opposed in half of the Ti–Ti pairs at 5.36 Å, none at 6.94 Å and all at 7.29 Å", "energy_meV_per_magnetic_atom": -13.5}, {"order": "spins opposed in all of the Ti–Ti pairs at 5.36 Å, none at 6.94 Å and none at 7.29 Å", "energy_meV_per_magnetic_atom": -11.9}, {"order": "spins opposed in half of the Ti–Ti pairs at 5.36 Å, none at 6.94 Å and none at 7.29 Å", "energy_meV_per_magnetic_atom": -7.7}, {"order": "parallel spins", "energy_meV_per_magnetic_atom": 0}]}, "ground_state": {"method": "r²SCAN", "program": "dft", "energy_above_hull_meV_per_atom": 49}, "notes_on_the_results": {"notes": ["By their coarse meshes of k-points, the list's energies can be several meV off.", "Spins are opposed in half of the Ti–Ti pairs at 5.36 Å and in all at 6.94 Å. The spins form (110) layers 1.9 to 3.2 Å apart, two up and two down.", "This is the lowest state found from nine collinear starts. The list's distances and energies, per Ti, are from rougher runs with fewer k-points, on the structure relaxed from parallel spins. With the two compared states relaxed and with the full k-points, this state lies 24 meV per Ti below parallel spins. The list leaves out further states, from +2.4 up."]}}